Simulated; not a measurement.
{"formula": "C11H6ClN4O3Re", "space_group": "P-1", "property": "orbital make-up of the electronic states", "method": {"name": "r²SCAN+rVV10, with Löwdin's projections of the states", "program": "our DFT code", "known_error": "In our tests on 61 crystals, our DFT code and VASP agreed within 0.05 eV on a centre and 1 point on a share nine times in ten, but another choice of orbitals often changes a share by 10 to 60% of itself, and typically moves a centre by 0.1 eV, or by 0.3 for an early metal's d and 0.7 for a metal's p."}, "notes": ["Our DFT code projects the states on free atoms' orbitals, made orthogonal by Löwdin's method, and our own script averages over energy, so counts and shares are approximate.", "A shell's centre is the mean energy of the middle 80% of its filled states, over all its element's atoms, and its marks are the means around their 10% and 90% points. Its count includes its share of the bonds, so a formally empty shell has one too.", "What a shell has below the lowest energy that is counted, as in the 2s bands of N, O and F, is left out, so its count can be short.", "Energies are from the valence-band top, and states are counted down to −12 eV. A shell may have gaps between its marks, so its centre is a mean and needn't be a level. Weight in a distant band can pull a mark far out, and the centre too.", "The shares of the highest filled and the lowest empty state are means over any states that are degenerate with them. Those within 0.3 eV can differ, since a flatter band nearby can outweigh that state.", "The rest of the states lies in shells that aren't named, such as most elements' outer s, or in no orbital, as between the atoms. Most metals' empty p shells aren't projected on, so their neighbours' counts and shares take in part of that weight.", "These states are calculated without spin–orbit coupling, which would split Re 5d."], "caution": "The crystal's structure or ground state is in some doubt; see the notes after the results.", "values": {"filled_shells": {"Re 5d": {"electrons_per_atom": 5.7, "centre_eV": -2.15, "lower_mark_eV": -7.2, "upper_mark_eV": -0.1}, "C 2p": {"electrons_per_atom": 2.4, "centre_eV": -5.79, "lower_mark_eV": -9.1, "upper_mark_eV": -2.0}, "O 2p": {"electrons_per_atom": 4.4, "centre_eV": -5.62, "lower_mark_eV": -8.3, "upper_mark_eV": -2.4}, "N 2p": {"electrons_per_atom": 3.3, "centre_eV": -5.01, "lower_mark_eV": -9.3, "upper_mark_eV": -1.7}, "H 1s": {"electrons_per_atom": 0.6, "centre_eV": -6.56, "lower_mark_eV": -8.9, "upper_mark_eV": -4.0}, "Cl 3p": {"electrons_per_atom": 5.6, "centre_eV": -1.75, "lower_mark_eV": -2.7, "upper_mark_eV": -0.3}}, "shares_within_0.3_eV_of_the_valence_band_top_percent": {"Re 5d": 47, "Cl 3p": 20, "O 2p": 17, "C 2p": 12, "N 2p": 2, "the rest": 2}, "shares_within_0.3_eV_of_the_conduction_band_bottom_percent": {"C 2p": 46, "N 2p": 43, "Re 5d": 3, "O 2p": 3, "Cl 3p": 1, "the rest": 3}, "shares_of_the_highest_filled_state_percent": {"Re 5d": 51, "O 2p": 18, "Cl 3p": 18, "C 2p": 10, "N 2p": 1, "the rest": 1}, "shares_of_the_lowest_empty_state_percent": {"N 2p": 44, "C 2p": 44, "Re 5d": 4, "O 2p": 3, "Cl 3p": 2, "the rest": 3}}, "structure": {"cell": {"a": 6.456, "b": 6.5, "c": 14.997, "alpha": 101.08, "beta": 93.79, "gamma": 101.24}, "sites": [["Re", "2i", 0.1708, 0.226, 0.3296], ["C", "2i", 0.0234, 0.7552, 0.9508], ["C", "2i", 0.0484, 0.9355, 0.6156], ["C", "2i", 0.084, 0.2755, 0.1361], ["C", "2i", 0.0908, 0.4798, 0.3894], ["C", "2i", 0.2225, 0.8976, 0.8166], ["C", "2i", 0.2947, 0.4032, 0.7832], ["C", "2i", 0.3043, 0.3855, 0.1623], ["C", "2i", 0.3246, 0.9268, 0.9037], ["C", "2i", 0.3764, 0.2456, 0.4317], ["C", "2i", 0.4191, 0.4952, 0.7232], ["C", "2i", 0.4316, 0.4826, 0.1043], ["O", "2i", 0.0342, 0.6303, 0.4246], ["O", "2i", 0.1902, 0.0289, 0.587], ["O", "2i", 0.5055, 0.2622, 0.4908], ["N", "2i", 0.0181, 0.7983, 0.7966], ["N", "2i", 0.2257, 0.8563, 0.9711], ["N", "2i", 0.3678, 0.4157, 0.87], ["N", "2i", 0.3817, 0.3948, 0.2494], ["H", "2i", 0.0571, 0.2994, -0.0061], ["H", "2i", 0.1313, 0.3191, 0.7609], ["H", "2i", 0.306, 0.9556, 0.7631], ["H", "2i", 0.3589, 0.4814, 0.6527], ["H", "2i", 0.3673, 0.4762, 0.0349], ["H", "2i", 0.4899, 1.0101, 0.9189], ["Cl", "2i", 0.2671, 0.897, 0.2417]], "relaxed_in": "r²SCAN+rVV10", "starting_structure": "a measured one from the Crystallography Open Database"}, "ground_state": {"method": "r²SCAN+rVV10", "program": "our DFT code", "energy_above_hull_meV_per_atom": 254, "magnetic_order": "none"}, "notes_on_the_results": {"notes": ["The remaining notes are on the crystal's structure and ground state.", "In our tests on crystals of molecules, so narrow a gap in r²SCAN+rVV10 was typically 25 to 40% narrower than HSE06's."]}, "run_times": {"this_property": ["Our DFT code, r²SCAN+rVV10 single point with density of states (52 atoms, 48 k-points, 324-point k-mesh for the density of states): 6.2 min on 16 vCPUs (Intel Xeon)."]}}